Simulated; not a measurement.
{"formula": "WB2", "space_group": "P6_3/mmc", "property": "relaxed structure and ground state", "method": {"name": "LAK", "program": "VASP 6.6.1", "in_general": "The crystal is relaxed with density functional theory in VASP, a plane-wave PAW code, using LAK, a meta-GGA functional, with spin. DFT starts from a learned potential's guess (PET-MAD or PET-OMat) where that lies near the starting structure, and from the starting structure too where the guess goes far. A few collinear magnetic orders are tried wherever a moment survives, and the relaxation keeps the starting symmetry unless such an order lowers it. All this is at 0 K, for perfectly ordered crystals, without zero-point energy, spin–orbit coupling, a Hubbard U or long-range dispersion forces. VASP gives the energies, forces and stresses, and our own optimiser moves the atoms and the cell, with the stress corrected for the finite cutoff.", "caveats": ["This compound was long called W₂B₅, but is now known to be W₂B₄."]}, "structure": {"cell": {"a": 3.019, "c": 14.085}, "sites": [["W", "4f", "1/3", "2/3", 0.6347], ["B", "2b", 0, 0, 0.25], ["B", "2c", "1/3", "2/3", 0.25], ["B", "4f", "1/3", "2/3", 0.0228]], "relaxed_in": "LAK", "starting_structure": "a calculated one from the Materials Project", "before_relaxation": {"space_group": "P6_3/mmc", "cell": {"a": 3.015, "c": 13.957}, "sites": [["W", "4f", "1/3", "2/3", 0.6356], ["B", "2b", 0, 0, 0.25], ["B", "2c", "1/3", "2/3", 0.25], ["B", "4f", "1/3", "2/3", 0.0233]]}}, "values": {"volume_Å3_per_atom": 9.27, "density_g_per_cm3": 12.27, "formation_energy_eV_per_atom": -0.28, "band_gap_eV": 0.0, "magnetic_order": "none"}, "measured": ["Measured at an unlisted temperature: a = 2.983 Å and c = 13.879 Å (Arkiv foer Kemi 30, 115, 1969; COD 1510852). The relaxed volume is 4.0% larger. In the measured cell, the relaxed fractional coordinates put every atom within 0.04 Å of its measured place."], "notes_on_the_results": {"notes": ["Relaxed WB₂: space group P6_3/mmc, 12 atoms in the primitive cell, 9.27 Å³ per atom, 12.27 g/cm³", "Neighbours: W has 10 B (1 at 2.22, 3 at 2.35 and 6 at 2.38 Å) and 7 W (6 at 3.02 and 1 at 3.25 Å). B1 has 3 B at 1.74 Å and 6 W at 2.38 Å. B2 has 3 B at 1.74 Å and 6 W at 2.38 Å. B3 has 3 B at 1.86 Å and 4 W (1 at 2.22 and 3 at 2.35 Å).", "Formation energy: −0.280 eV per atom, from bcc W (space group Im-3m) and α-rhombohedral B (space group R-3m).", "Magnetism: no moments. No lower state came from starting with parallel spins.", "Band gap (LAK): none, so it is a metal. The density of states at the Fermi level, averaged over about 0.1 eV, is 0.24 per eV per atom."]}, "run_times": {"this_calculation": ["The learned potential PET-MAD, first guess at the structure, which DFT may not use (12 atoms): 14 s on 4 vCPUs (Intel Xeon).", "VASP, LAK single point, 4 runs (12 atoms): from 74 s (363 k-points, light settings) to 7.7 min (363 k-points, spin-polarised, light settings) on 4 vCPUs (AMD EPYC), summing to 18 min.", "The learned potential PET-OMat, finite-difference Hessian to precondition DFT's relaxation (12 atoms): 10 s on 4 vCPUs (Intel Xeon).", "VASP, LAK relaxation (12 atoms, 300 k-points, 4 steps): 5.2 min on 4 vCPUs (AMD EPYC).", "VASP, LAK single point with band energies (12 atoms, 507 k-points, bands at 114 k-points): 3.7 min on 16 vCPUs (AMD EPYC).", "Together these used 2.5 vCPU-hours."]}}